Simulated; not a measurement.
{"formula": "PdSeO4", "space_group": "C2/c", "property": "refractive index and optical absorption", "method": {"name": "r²SCAN by independent particles, moved to HSE06's gap, without excitons, local fields, phonons or spin–orbit coupling", "program": "dft", "known_error": "In our tests on 54 crystals with direct gaps over 1.2 eV, it missed the refractive index measured below the gap by 3% on average, while Abbe numbers were about a quarter too high, and absorption near the edge was often only half the measured."}, "notes": ["If this gap lies between the filled and the empty d levels of Pd, excitations within that shell can absorb light far below it.", "The onsets share the error of HSE06's gap. We have no test on such crystals, and in our tests on nine compounds of Pd, Pt or Ir without moments, none an oxide, fluoride or chloride, HSE06 missed the measured gap by 0.3 eV on average, either way.", "Coordinates of k are in the reciprocal axes of the conventional cell.", "The remaining notes are on the crystal's structure and ground state.", "In our tests on compounds of Rh, Ir, Pd, Pt or Au with oxygen or a halogen, the gap in r²SCAN was typically 30 to 50% narrower than HSE06's, which may itself be too wide."], "caution": "Some of these results are doubtful; see the notes after them.", "structure": {"cell": {"a": 7.944, "b": 5.918, "c": 7.913, "beta": 96.97}, "sites": [["Pd", "4c", 0.25, 0.25, 0], ["Se", "4e", 0, 0.0712, 0.25], ["O", "8f", 0.0182, 0.2302, 0.0796], ["O", "8f", 0.1771, 0.0798, 0.783]], "relaxed_in": "r²SCAN", "starting_structure": "a calculated one from the Materials Project"}, "values": {"refractive_index_at_long_wavelengths": 1.93, "electronic_permittivity": 3.73, "refractive_index_at_589_nm": 2.0, "refractive_index_at_589_nm_by_polarisation": {"along b": 1.9, "at 34° from a": 1.99, "at 27° from c": 2.1}, "birefringence_at_long_wavelengths": 0.187, "birefringence_at_589_nm": 0.207, "abbe_number": 17, "onset_of_direct_absorption_at_1_per_μm_eV": 3.49, "onset_above_band_gap_eV": 0.18, "onset_of_direct_absorption_at_10_per_μm_eV": 3.58, "direct_absorption_at_589_nm_per_μm": 0, "efficiency_of_an_ideal_solar_cell_0.5_μm_thick_by_direct_absorption_percent": 1.3}, "ground_state": {"method": "r²SCAN", "program": "dft", "energy_above_hull_meV_per_atom": 77, "magnetic_order": "none"}, "notes_on_the_results": {"notes": ["Every transition is moved up by 1.67 eV, which makes the least direct gap 3.46 eV, as in HSE06. The band gap in HSE06 is 3.31 eV, and without phonons nothing is absorbed between the two.", "The transition across r²SCAN's least direct gap, at a point near k = (0.95, 0, −0.22), is forbidden or nearly so: its Kane energy 2|p|²/m is under 0.01 eV. The first transition at that point whose mean Kane energy is 1 eV or more lies 2.59 eV higher.", "Some polarisation reaches 1 per μm at 3.48 eV, and at 3.62 eV all of them do, a spread of 0.14 eV.", "Up to 10 eV, the mean ε₂, smoothed, has peaks of 2.8 at 3.9 eV, 5.8 at 6.6 eV and 2.7 at 8.5 eV.", "Spin–orbit coupling, which is left out, narrows the band gap by 0.07 eV, and may move the onsets by as much.", "The remaining notes are on the crystal's structure and ground state.", "Learned potentials relaxed some other structures of this formula and put them higher, and DFT didn't calculate them, so one may still be lower."]}, "run_times": {"this_property": ["HSE06 single point with band energies (12 atoms, 48 k-points, bands at 6 k-points): 65 s on 16 vCPUs (AMD EPYC).", "r²SCAN single point with independent-particle optics, 2 runs (12 atoms, 100 k-points): 11 s (1 k-point for the optics, 29 empty bands) and 97 s (49 empty bands) on 4 vCPUs (AMD EPYC).", "Together these used 25 vCPU-minutes."]}}